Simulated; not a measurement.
{"series": "Ions by the loss of H from SbHClₙ, in the gas", "what_changes": "the number of Cl ligands, n", "about": "These values are gathered from the members' own records, and the series may have further members that aren't given here. A pair of members is compared in the methods that have both. The methods disagree on it if two put it in opposite orders, each by more than any stated margin, and it's otherwise too close to tell if one is within that margin. Signs are counted likewise. A percentage is null where the mean size is within the margin. Agreement between methods doesn't show that they're right.", "quantities": [{"quantity": "the threshold at 0 K of dissociative attachment, with the electron on what is lost, in eV", "methods_and_checks": ["A threshold is the least energy that an electron has to bring for the parts at rest, with no barrier or resonance calculated, and a negative one means that the step gives out energy. Single points in PySCF, in a triple-zeta basis with diffuse functions (quadruple zeta for CCSD(T)), on ωB97X-D3(BJ) structures, with a shared spin–orbit shift and, unless the value is vertical, zero-point energy. A member may never have been made. Each ion has the lowest form that any start reached. Other isomers weren't searched for, and may lie lower. Thresholds of attachment aren't checked against measurements."], "members": [{"member": "e⁻ + SbH → Sb + H⁻", "ωB97M-V": 1.76, "PBE0-D3(BJ)": 1.88, "r²SCAN-D4": 1.85, "B2GP-PLYP-D3(BJ)": 1.9, "CCSD(T)": 1.69}, {"member": "e⁻ + SbHCl → SbCl + H⁻", "ωB97M-V": 1.76, "PBE0-D3(BJ)": 1.87, "r²SCAN-D4": 1.81, "B2GP-PLYP-D3(BJ)": 1.92, "CCSD(T)": 1.76}, {"member": "e⁻ + SbHCl2 → SbCl2 + H⁻", "ωB97M-V": 1.81, "PBE0-D3(BJ)": 1.91, "r²SCAN-D4": 1.83, "B2GP-PLYP-D3(BJ)": 2.0, "CCSD(T)": 1.89}], "agreement": {"margin": 0.05, "all methods": {"on_each_member's_sign": {"agree": 3, "disagree": 0}, "on_each_pair's_order": {"agree": 0, "disagree": 0, "too_close_to_tell": 3}}, "PBE0-D3(BJ) against ωB97M-V": {"on_each_member's_sign": {"agree": 3, "disagree": 0}, "on_each_pair's_order": {"agree": 0, "disagree": 0, "too_close_to_tell": 3}, "mean_difference": 0.11, "mean_absolute_difference_as_percent_of_the_mean_size": 6.2, "mean_absolute_difference_in_changes_between_members_as_percent_of_their_mean_size": null}, "r²SCAN-D4 against ωB97M-V": {"on_each_member's_sign": {"agree": 3, "disagree": 0}, "on_each_pair's_order": {"agree": 0, "disagree": 0, "too_close_to_tell": 3}, "mean_difference": 0.0533, "mean_absolute_difference_as_percent_of_the_mean_size": 3.0, "mean_absolute_difference_in_changes_between_members_as_percent_of_their_mean_size": null}, "B2GP-PLYP-D3(BJ) against ωB97M-V": {"on_each_member's_sign": {"agree": 3, "disagree": 0}, "on_each_pair's_order": {"agree": 0, "disagree": 0, "too_close_to_tell": 3}, "mean_difference": 0.163, "mean_absolute_difference_as_percent_of_the_mean_size": 9.2, "mean_absolute_difference_in_changes_between_members_as_percent_of_their_mean_size": null}, "CCSD(T) against ωB97M-V": {"on_each_member's_sign": {"agree": 3, "disagree": 0}, "on_each_pair's_order": {"agree": 0, "disagree": 0, "too_close_to_tell": 3}, "mean_difference": 0.00333, "mean_absolute_difference_as_percent_of_the_mean_size": 2.8, "mean_absolute_difference_in_changes_between_members_as_percent_of_their_mean_size": null}}}, {"quantity": "the threshold at 0 K of dissociative ionisation, in eV", "methods_and_checks": ["A threshold is the least energy that an electron has to bring for the parts at rest, with no barrier or resonance calculated, and a negative one means that the step gives out energy. Single points in PySCF, in a triple-zeta basis with diffuse functions (quadruple zeta for CCSD(T)), on ωB97X-D3(BJ) structures, with a shared spin–orbit shift and, unless the value is vertical, zero-point energy. A member may never have been made. Each ion has the lowest form that any start reached. Other isomers weren't searched for, and may lie lower. The check that follows covers only the members that are marked as within it. On 16 measured thresholds of dissociative ionisation (of halomethanes, three hydrides and three carbonyls), ωB97M-V is off by a mean of 0.25 eV (2.1%), which passes the limit of 3% that was set beforehand, as do its trends."], "members": [{"member": "e⁻ + SbH → Sb⁺ + H + 2 e⁻", "note": "One determinant may give only part of the spin–orbit lowering of the free Sb⁺, so thresholds that produce it may be too high.", "ωB97M-V": 11.1, "PBE0-D3(BJ)": 11.2, "r²SCAN-D4": 11.4, "B2GP-PLYP-D3(BJ)": 11.02, "CCSD(T)": 11.12}, {"member": "e⁻ + SbHCl → SbCl⁺ + H + 2 e⁻", "ωB97M-V": 10.87, "PBE0-D3(BJ)": 10.87, "r²SCAN-D4": 10.96, "B2GP-PLYP-D3(BJ)": 10.77, "CCSD(T)": 10.86}, {"member": "e⁻ + SbHCl2 → SbCl2⁺ + H + 2 e⁻", "ωB97M-V": 10.9, "PBE0-D3(BJ)": 10.82, "r²SCAN-D4": 10.85, "B2GP-PLYP-D3(BJ)": 10.79, "CCSD(T)": 10.89}], "agreement": {"margin": 0.05, "all methods": {"on_each_member's_sign": {"agree": 3, "disagree": 0}, "on_each_pair's_order": {"agree": 2, "disagree": 0, "too_close_to_tell": 1}}, "PBE0-D3(BJ) against ωB97M-V": {"on_each_member's_sign": {"agree": 3, "disagree": 0}, "on_each_pair's_order": {"agree": 2, "disagree": 0, "too_close_to_tell": 1}, "mean_difference": 0.00667, "mean_absolute_difference_as_percent_of_the_mean_size": 0.5, "mean_absolute_difference_in_changes_between_members_as_percent_of_their_mean_size": 78.3}, "r²SCAN-D4 against ωB97M-V": {"on_each_member's_sign": {"agree": 3, "disagree": 0}, "on_each_pair's_order": {"agree": 2, "disagree": 0, "too_close_to_tell": 1}, "mean_difference": 0.113, "mean_absolute_difference_as_percent_of_the_mean_size": 1.3, "mean_absolute_difference_in_changes_between_members_as_percent_of_their_mean_size": 152.2}, "B2GP-PLYP-D3(BJ) against ωB97M-V": {"on_each_member's_sign": {"agree": 3, "disagree": 0}, "on_each_pair's_order": {"agree": 2, "disagree": 0, "too_close_to_tell": 1}, "mean_difference": -0.0967, "mean_absolute_difference_as_percent_of_the_mean_size": 0.9, "mean_absolute_difference_in_changes_between_members_as_percent_of_their_mean_size": 13.0}, "CCSD(T) against ωB97M-V": {"on_each_member's_sign": {"agree": 3, "disagree": 0}, "on_each_pair's_order": {"agree": 2, "disagree": 0, "too_close_to_tell": 1}, "mean_difference": 0.0, "mean_absolute_difference_as_percent_of_the_mean_size": 0.1, "mean_absolute_difference_in_changes_between_members_as_percent_of_their_mean_size": 13.0}}}, {"quantity": "the threshold at 0 K of dissociative attachment, with the electron on what remains, in eV", "methods_and_checks": ["A threshold is the least energy that an electron has to bring for the parts at rest, with no barrier or resonance calculated, and a negative one means that the step gives out energy. Single points in PySCF, in a triple-zeta basis with diffuse functions (quadruple zeta for CCSD(T)), on ωB97X-D3(BJ) structures, with a shared spin–orbit shift and, unless the value is vertical, zero-point energy. A member may never have been made. Each ion has the lowest form that any start reached. Other isomers weren't searched for, and may lie lower. Thresholds of attachment aren't checked against measurements."], "members": [{"member": "e⁻ + SbH → Sb⁻ + H", "ωB97M-V": 1.45, "PBE0-D3(BJ)": 1.41, "r²SCAN-D4": 1.45, "B2GP-PLYP-D3(BJ)": 1.44, "CCSD(T)": 1.43}, {"member": "e⁻ + SbHCl → SbCl⁻ + H", "ωB97M-V": 0.97, "PBE0-D3(BJ)": 0.96, "r²SCAN-D4": 1.03, "B2GP-PLYP-D3(BJ)": 0.96, "CCSD(T)": 0.97}, {"member": "e⁻ + SbHCl2 → SbCl2⁻ + H", "note": "The methods disagree on the spin of SbCl2⁻: the triplet is lower in PBE0-D3(BJ) and r²SCAN-D4, by up to 0.10 eV. The relaxed SbCl2⁻ is taken as the singlet in every method.", "ωB97M-V": 0.69, "PBE0-D3(BJ)": 0.71, "r²SCAN-D4": 0.78, "B2GP-PLYP-D3(BJ)": 0.68, "CCSD(T)": 0.72}], "agreement": {"margin": 0.05, "all methods": {"on_each_member's_sign": {"agree": 3, "disagree": 0}, "on_each_pair's_order": {"agree": 3, "disagree": 0}}, "PBE0-D3(BJ) against ωB97M-V": {"on_each_member's_sign": {"agree": 3, "disagree": 0}, "on_each_pair's_order": {"agree": 3, "disagree": 0}, "mean_difference": -0.01, "mean_absolute_difference_as_percent_of_the_mean_size": 2.3, "mean_absolute_difference_in_changes_between_members_as_percent_of_their_mean_size": 7.9}, "r²SCAN-D4 against ωB97M-V": {"on_each_member's_sign": {"agree": 3, "disagree": 0}, "on_each_pair's_order": {"agree": 3, "disagree": 0}, "mean_difference": 0.05, "mean_absolute_difference_as_percent_of_the_mean_size": 4.8, "mean_absolute_difference_in_changes_between_members_as_percent_of_their_mean_size": 11.8}, "B2GP-PLYP-D3(BJ) against ωB97M-V": {"on_each_member's_sign": {"agree": 3, "disagree": 0}, "on_each_pair's_order": {"agree": 3, "disagree": 0}, "mean_difference": -0.01, "mean_absolute_difference_as_percent_of_the_mean_size": 1.0, "mean_absolute_difference_in_changes_between_members_as_percent_of_their_mean_size": 0.0}, "CCSD(T) against ωB97M-V": {"on_each_member's_sign": {"agree": 3, "disagree": 0}, "on_each_pair's_order": {"agree": 3, "disagree": 0}, "mean_difference": 0.00333, "mean_absolute_difference_as_percent_of_the_mean_size": 1.6, "mean_absolute_difference_in_changes_between_members_as_percent_of_their_mean_size": 6.6}}}]}